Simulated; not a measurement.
{"formula": "CaScHfPt2", "space_group": "I-4m2", "property": "plasma frequency and Fermi velocity", "method": {"name": "r²SCAN", "program": "The DFT code and BoltzTraP2 26.3.1", "known_error": "In our tests on 28 metals, its plasma frequencies missed the measured ones by 13% in the median and were mostly too high, most of all in the magnets Fe and FeSn, at 1.7 and 2.6 times the measured."}, "notes": ["BoltzTraP2 interpolated the bands from 399 irreducible k-points. The sums over the Fermi surface are at 300 K, without spin–orbit coupling. The plasma frequency is Drude's, unscreened. All electrons are taken to have one mean free path λ, which isn't calculated. Correlations that make electrons heavier are left out."], "values": {"plasma_frequency_eV": 3.24, "rms_fermi_velocity_1e5_m_per_s": 3.45, "resistivity_times_mean_free_path_1e-16_ohm_m2": 17.4, "lowest_plasma_frequency_eV": 3.19, "highest_plasma_frequency_eV": 3.34, "resistivity_times_mean_free_path_along_best_axis_1e-16_ohm_m2": 16.3, "resistivity_times_mean_free_path_along_worst_axis_1e-16_ohm_m2": 17.9}, "structure": {"cell": {"a": 4.519, "c": 11.021}, "sites": [["Ca", "2a", 0, 0, 0], ["Sc", "2c", 0, 0.5, 0.25], ["Hf", "2d", 0, 0.5, 0.75], ["Pt", "4e", 0, 0, 0.3813]], "relaxed_in": "r²SCAN", "starting_structure": "a calculated one from the Alexandria database"}, "ground_state": {"method": "r²SCAN", "program": "dft", "energy_above_hull_meV_per_atom": 51, "magnetic_order": "none"}, "notes_on_the_results": {"notes": ["The plasma frequency is 3.19 eV in the ab plane and 3.34 along c, with a root mean square of 3.24. On their own k-mesh, these sums have 0.76 states per eV and atom at the Fermi level.", "The resistivity times λ is 17.9 × 10⁻¹⁶ Ω m² in the ab plane and 16.3 along c, with a harmonic mean of 17.4."]}, "run_times": {"this_property": ["r²SCAN single point with band energies, 4 runs (5 atoms, 400 k-points): from 17 s (bands at 66 k-points) to 41 s (bands at 320 k-points) on 4 vCPUs (AMD EPYC), summing to 2.1 min.", "r²SCAN single point with band energies (5 atoms, 400 k-points, bands at 399 k-points): 12 s on 16 vCPUs (AMD EPYC).", "BoltzTraP2, band interpolation and Boltzmann transport, 3 runs (5 atoms, 3 bands): from 3 s (66 irreducible k-points) to 3 s (399 irreducible k-points) on 4 vCPUs (AMD EPYC), summing to 9 s.", "Together these used 12 vCPU-minutes."]}}